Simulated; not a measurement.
{"property": "XPS core-level shifts at a defect", "host": "rock-salt MgO", "formula": "MgO", "space_group": "Fm-3m", "defect": "Li on a site of Mg next to Ti on a site of Mg", "symbol": "Li_Mg–Ti_Mg(+1)", "charge": 1, "series": ["Core-level shifts of Ti in rock-salt MgO", "Core-level shifts of Li in rock-salt MgO", "Core-level shifts of the host's atoms around a guest on a site of Mg next to Ti on a site of Mg in rock-salt MgO"], "method": "Every value is calculated by DFT, and not measured, in the plane-wave PAW program VASP 6.6.1. The cell has 160 sites, on a lattice from r²SCAN in our DFT code, with one mean-value k-point, a cutoff of 410 eV and the PAW files Li_GW, Mg_GW, O and Ti_sv. The start is the lowest state of this charge in an earlier search of many sites, shapes and spins, in r²SCAN and HSE06. Its relaxation is in the meta-GGA r²SCAN, as a closed shell. That state's bonds, charges and core levels are used to choose at most three atoms, within 5.5 Å of the defect. On that structure, r²SCAN, the screened hybrid HSE06 and the GGA PBEsol give each one's binding energy as the difference of two total energies (ΔSCF), without and with a whole core hole. Its electron leaves the cell, the valence electrons relax, and the atoms and the other core electrons are held. The hole has no spin, and there is no spin–orbit coupling. Such an energy holds a constant of the PAW file, so only its shift is given, from a reference in the same supercell. Our own code aligns each cell with the perfect one by its far atoms' core levels, and takes out the potential of a charged defect's images, as Kumagai and Oba's point charges (Phys. Rev. B 89, 195205) in the crystal's calculated static permittivity. Bader charges are from critic2, with the smooth valence density summed in the whole density's basins, so they can differ from all-electron ones. The warm-ups start from neutral atoms' density, which in a charged cell draws a harmless warning from VASP's mixer (BRMIX).", "definitions": "A positive shift is to a higher binding energy. It's that between two peaks of one sample, with one Fermi level, in the limit of few defects. A defect that moves the Fermi level also moves all the peaks together, which isn't counted. A charged defect's own potential is counted, with no screening by free carriers or by a nearby defect of the other sign. The initial-state part is from the Kohn–Sham core level in the ground state, and the screening part is the rest, which is negative where the electrons screen the hole better than at the reference. The final state is the one that an SCF with a closed shell reached, and there are no satellites, widths or intensities. Few atoms lie beside a dilute defect, so a shift doesn't show that its peak could be seen. A small v is a vacancy.", "lab_check": "This method missed its lab check, whose mark was a mean miss of 25%. On 36 shifts of a host's atom with one or two known bonds changed, r²SCAN's mean miss was 0.63 eV, or 56% of the measured shifts' mean size (59% in HSE06 and 52% in PBEsol). Of the 34 that were measured at 0.3 eV or more, it gave 33 the right sign and 1 almost no shift, but it gave the smaller shift of Si–H in silicon the wrong sign. All are lines of O, C, Si, Ge or As, so no metal's line was checked, and none was measured at a lone defect in a bulk crystal. They are of the same bond at a surface, at an interface or in a film, where its strain, screening and charge differ. Our shift was too large in 13 of the 14 where our defect was charged (mostly O–H), and too small in 15 of the 22 where it was neutral. On 6 shifts between two forms of a guest, mostly in heavily doped or implanted samples, r²SCAN's mean miss was 2.55 eV (89%), with every sign right. Most of that miss is from two shifts in SiO₂ between forms of opposite charge, which it made about 2.5 times too large.", "known_error": "In our tests in r²SCAN, a cell about twice as large moved 35 shifts at 16 charged defects by a mean 0.02 eV (1.5% of their mean size) and at most 0.08, and 12 shifts at 6 neutral ones by a mean 0.04 eV (6%) and at most 0.15, at a deep defect in silicon. A cutoff of 600 eV with harder PAW files for the light elements moved 20 shifts by a mean 0.01 eV (0.7%). Like atoms' core levels in the perfect cells differ by up to 0.04 eV, and mostly by under 0.01, so a shift of under 0.1 eV means little. Searching 61 defects again, with three times the random moves, found a lower state at 7 of their 183 stable charges (4%).", "lines": [{"line": "Ti 2p", "atom": "Ti1", "which": "the defect's own Ti", "neighbours_in_r²SCAN": "6 O at 1.93 to 2.06 Å", "Bader_charge_in_r²SCAN_e": 2.27, "against": "the line of Ti_Mg(+2) in the same crystal", "shift_eV": {"r²SCAN": -0.48, "HSE06": -0.5, "PBEsol": -0.46}, "agreement_between_methods": "The three methods agree on the sign. They span 0.04 eV, or 8% of their mean size.", "parts_in_r²SCAN_eV": {"initial_state": -0.52, "screening": 0.04}, "alignment_and_images_included_in_r²SCAN_eV": -0.43, "reference_sites_in_r²SCAN": [{"neighbours": "6 O at 1.99 Å", "Bader_charge_e": 2.27}]}, {"line": "Li 1s", "atom": "Li2", "which": "the defect's own Li", "neighbours_in_r²SCAN": "6 O at 2.06 to 2.25 Å", "Bader_charge_in_r²SCAN_e": 0.86, "against": "the line of Li_Mg(-1) in the same crystal", "shift_eV": {"r²SCAN": 0.85, "HSE06": 0.84, "PBEsol": 0.83}, "agreement_between_methods": "The three methods agree on the sign. They span 0.02 eV, or 2% of their mean size.", "parts_in_r²SCAN_eV": {"initial_state": 0.87, "screening": -0.02}, "alignment_and_images_included_in_r²SCAN_eV": 0.78, "reference_sites_in_r²SCAN": [{"neighbours": "6 O at 2.16 Å", "Bader_charge_e": 0.86}]}, {"line": "O 1s", "atom": "O3", "which": "the O whose bonds the defect changes most, or one of several such, which is on or near a site of its own, 1.9 Å from the nearest part of the defect", "neighbours_in_r²SCAN": "1 Ti at 1.93 Å, 4 Mg at 2.10 to 2.26 Å and 1 Li at 2.25 Å", "Bader_charge_in_r²SCAN_e": -1.47, "against": "the line of O in the perfect crystal", "shift_eV": {"r²SCAN": 0.82, "HSE06": 0.89, "PBEsol": 0.78}, "agreement_between_methods": "The three methods agree on the sign. They span 0.11 eV, or 13% of their mean size.", "parts_in_r²SCAN_eV": {"initial_state": 1.38, "screening": -0.56}, "alignment_and_images_included_in_r²SCAN_eV": 0.36, "reference_sites_in_r²SCAN": [{"neighbours": "6 Mg at 2.10 Å", "Bader_charge_e": -1.67}]}], "structure_in_r²SCAN": {"shape": "One Ti lies on a 6-fold site of Mg, with 6 O at 1.93 to 2.06 Å. One Li lies on a 6-fold site of Mg, with 6 O at 2.06 to 2.25 Å. Those two atoms are 3.02 Å apart.", "largest_force_eV_per_Å": 0.02, "triplet_above_the_closed_shell_at_this_structure_and_k_point_eV": 4.05, "nearest_and_most_shifted_atoms": {"columns": "atom, x, y and z (Å from the defect's middle), Bader charge (e), and initial-state shift (eV; Li 1s, Mg 2p, O 1s and Ti 2p) from its own site in the perfect crystal, or for one of the defect's own atoms from its reference", "rows": ["Ti1 1.068 0.000 1.068 +2.27 -0.52", "Li2 -1.067 0.000 -1.068 +0.86 +0.87", "O3 -0.855 0.000 1.172 -1.47 +1.38", "O4 1.171 0.000 -0.855 -1.47 +1.38", "O5 1.118 -1.994 1.118 -1.53 +1.44", "O6 1.118 1.996 1.118 -1.53 +1.44", "O7 -0.970 0.000 -3.122 -1.66 -0.06", "O8 1.127 0.000 3.124 -1.55 +1.21", "O9 3.126 0.000 1.127 -1.56 +1.20", "O10 -3.125 0.000 -0.968 -1.66 -0.07", "O11 -0.970 2.154 -0.970 -1.65 -0.03", "O12 -0.970 -2.153 -0.970 -1.65 -0.03", "Mg13 -3.059 0.000 -3.056 +1.67 +0.14", "Mg14 -0.988 2.077 -3.058 +1.67 +0.15", "Mg15 -0.988 -2.077 -3.058 +1.67 +0.15", "Mg16 -3.059 2.076 -0.987 +1.67 +0.15", "Mg17 3.254 -2.130 1.118 +1.67 +0.51", "Mg18 3.254 2.130 1.118 +1.67 +0.51"]}, "references": {"Li_Mg(-1)": "One Li lies on a 6-fold site of Mg, with 6 O at 2.16 Å.", "Ti_Mg(+2)": "One Ti lies on a 6-fold site of Mg, with 6 O at 1.99 Å."}, "primitive_cell_Å": ["2.1019 -2.1019 0.0000", "-2.1019 0.0000 -2.1019", "2.1019 2.1019 0.0000"], "supercell_matrix": [[1, 4, 5], [-1, -2, 3], [3, -2, -1]], "nearest_image_Å": 12.6}, "run_times": ["r²SCAN relaxation in VASP, with core levels and a triplet's single point, 3 runs (160 atoms): 420 to 616 s each on 16 vCPUs (AMD EPYC).", "r²SCAN relaxation of the perfect cell in VASP, with core levels and Bader charges (160 atoms): 262 s on 16 vCPUs (AMD EPYC).", "r²SCAN single point in VASP, and its Bader charges in critic2, 4 runs (160 atoms): 169 to 300 s each on 16 vCPUs (AMD EPYC, Intel Xeon).", "r²SCAN single points without a core hole and with each, in VASP, from a semilocal warm-up, 4 runs (160 atoms): 268 to 894 s each on 16 vCPUs (AMD EPYC).", "HSE06 single point without a core hole, in VASP, from a semilocal warm-up, 4 runs (160 atoms): 462 to 621 s each on 16 vCPUs (AMD EPYC).", "HSE06 single point with a core hole, in VASP, from a semilocal warm-up, 6 runs (160 atoms): 448 to 5,851 s each on 16 vCPUs (AMD EPYC, Intel Xeon).", "PBEsol single points without a core hole and with each, in VASP, from a semilocal warm-up, 4 runs (160 atoms): 115 to 347 s each on 16 vCPUs (AMD EPYC, Intel Xeon).", "PBEsol single point without a core hole, in VASP, from a semilocal warm-up (160 atoms): 59 s on 16 vCPUs (AMD EPYC)."]}